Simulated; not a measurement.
{"formula": "VNi3", "space_group": "I4/mmm", "property": "relaxed structure and ground state", "method": {"name": "PBE", "program": "VASP 6.6.1", "in_general": "The crystal is relaxed with density functional theory in VASP, a plane-wave PAW code, using PBE, a GGA functional, with spin. DFT starts from a learned potential's guess (PET-MAD or PET-OMat) where that lies near the starting structure, and from the starting structure too where the guess goes far. A few collinear magnetic orders are tried wherever a moment survives, and the relaxation keeps the starting symmetry unless such an order lowers it. All this is at 0 K, for perfectly ordered crystals, without zero-point energy, spin–orbit coupling, a Hubbard U or long-range dispersion forces. VASP gives the energies, forces and stresses, and our own optimiser moves the atoms and the cell, with the stress corrected for the finite cutoff."}, "structure": {"cell": {"a": 3.531, "c": 7.213}, "sites": [["V", "2a", 0, 0, 0], ["Ni", "2b", 0, 0, 0.5], ["Ni", "4d", 0, 0.5, 0.25]], "relaxed_in": "PBE", "starting_structure": "a measured one from the Crystallography Open Database", "before_relaxation": {"space_group": "I4/mmm", "cell": {"a": 3.54, "c": 7.22}, "sites": [["V", "2a", 0, 0, 0], ["Ni", "2b", 0, 0, 0.5], ["Ni", "4d", 0, 0.5, 0.25]]}}, "values": {"volume_Å3_per_atom": 11.24, "density_g_per_cm3": 8.38, "formation_energy_eV_per_atom": -0.25, "band_gap_eV": 0.0, "magnetic_order": "none"}, "measured": ["Measured at an unlisted temperature: a = 3.540 Å and c = 7.220 Å (High Temp. Alloys: Theory Des., Conf. Proc., page 115, 1984; COD 1537762). The relaxed volume is 0.6% smaller."], "notes_on_the_results": {"notes": ["Relaxed VNi₃: space group I4/mmm, 4 atoms in the primitive cell, 11.24 Å³ per atom, 8.38 g/cm³", "Neighbours: V has 12 Ni (4 at 2.50 and 8 at 2.52 Å) [cuboctahedron]. Ni1 has 4 V at 2.50 Å and 8 Ni at 2.52 Å [cuboctahedron]. Ni2 has 8 Ni (4 at 2.50 and 4 at 2.52 Å) and 4 V at 2.52 Å [cuboctahedron]. The shortest V–V distance is 3.53 Å.", "Formation energy: −0.250 eV per atom, from bcc V (space group Im-3m) and ferromagnetic fcc Ni (space group Fm-3m).", "Magnetism: no moments. No lower state came from starting with parallel spins.", "Band gap (PBE): none, so it is a metal. The density of states at the Fermi level, averaged over about 0.1 eV, is 0.63 per eV per atom."]}, "run_times": {"this_calculation": ["VASP, PBE single point, 3 runs (4 atoms, light settings): from 25 s (128 k-points, spin-polarised) to 75 s (600 k-points, spin-polarised) on 16 vCPUs, summing to 2.1 min.", "The learned potential PET-OMat, finite-difference Hessian to precondition DFT's relaxation, 2 runs (4 atoms): 6 to 8 s each on 4 vCPUs (AMD EPYC).", "VASP, PBE relaxation, 2 runs (4 atoms, 3 steps): 55 s (432 k-points) and 2.4 min (15×15×15 k-mesh) on 16 vCPUs (AMD EPYC).", "VASP, PBE single point with band energies (4 atoms, 972 k-points, bands at 210 k-points): 56 s on 16 vCPUs (AMD EPYC).", "Together these used 1.7 vCPU-hours."]}}